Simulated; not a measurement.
{"formula": "Cs2RuCl6", "space_group": "Fm-3m", "property": "infrared spectrum", "method": {"name": "r²SCAN+rVV10, from the harmonic vibrations at Γ and the Born charges, with those charges from Berry phases, and with the electronic permittivity in HSE06", "program": "dft", "known_error": "In our tests of r²SCAN on 200 measured infrared and Raman lines of 41 crystals, half of the frequencies were within 1.6% and nine in ten within 7%, soft ones worst, but no intensity was compared with a measurement; none of those tests was on a magnet."}, "notes": ["In our tests HSE06's electronic permittivity was 5% below the measured one in MnO, and 7 to 25% below PBEsol+U's in four oxides.", "By symmetry, the optical modes are A1g + Eg + 2T2g, seen in Raman spectra alone; 3T1u, seen in infrared spectra alone; and T1g + T2u, seen in neither.", "Only a few kinds of bond are examined in naming a mode's motion, so it may also stretch others.", "The magnetic order has less symmetry than the atoms, and the modes are averaged over its domains, so any splitting that it causes is left out.", "The lines are at their harmonic, transverse frequencies. Stability away from Γ wasn't calculated. Intensities are areas, averaged over directions and for a mole of the formula as it's written. A relative one has the largest as 100, and is null where symmetry forbids the line. Only the main shares of the kinetic energy are given.", "The remaining notes are on the crystal's structure and ground state.", "Without a U, the gap in r²SCAN+rVV10 of a compound with moments on an open d shell can be several times too narrow.", "r²SCAN+rVV10 can choose the wrong magnetic order, or give one to a crystal that really has none."], "caution": "The crystal's structure or ground state is in some doubt; see the notes after the results.", "values": {"infrared_active_lines": 3, "strongest_line_cm-1": 318, "its_intensity_km_per_mol": 757, "total_intensity_km_per_mol": 926, "highest_polar_longitudinal_frequency_cm-1": 342, "lines": [{"frequency_cm-1": 58, "symmetry": "T2g", "relative_intensity": null, "raman_active": true, "kinetic_energy": "Cs 97%"}, {"frequency_cm-1": 77, "symmetry": "T1u", "relative_intensity": 16, "raman_active": false, "kinetic_energy": "Cs 53%, Cl 26%, Ru 21%"}, {"frequency_cm-1": 81, "symmetry": "T1g", "relative_intensity": null, "raman_active": false, "kinetic_energy": "Cl 100%", "motion": "turns RuCl₆ groups"}, {"frequency_cm-1": 142, "symmetry": "T2u", "relative_intensity": null, "raman_active": false, "kinetic_energy": "Cl 100%", "motion": "bends RuCl₆ groups"}, {"frequency_cm-1": 177, "symmetry": "T2g", "relative_intensity": null, "raman_active": true, "kinetic_energy": "Cl 97%", "motion": "bends RuCl₆ groups"}, {"frequency_cm-1": 188, "symmetry": "T1u", "relative_intensity": 7, "raman_active": false, "kinetic_energy": "Cl 80%, Ru 19%", "motion": "bends RuCl₆ groups"}, {"frequency_cm-1": 256, "symmetry": "Eg", "relative_intensity": null, "raman_active": true, "kinetic_energy": "Cl 100%", "motion": "stretches Ru–Cl antisymmetrically"}, {"frequency_cm-1": 318, "symmetry": "T1u", "relative_intensity": 100, "raman_active": false, "kinetic_energy": "Cl 57%, Ru 43%", "motion": "stretches Ru–Cl antisymmetrically"}, {"frequency_cm-1": 326, "symmetry": "A1g", "relative_intensity": null, "raman_active": true, "kinetic_energy": "Cl 100%", "motion": "stretches Ru–Cl symmetrically"}]}, "structure": {"cell": {"a": 10.119}, "sites": [["Cs", "8c", 0.25, 0.25, 0.25], ["Ru", "4a", 0, 0, 0], ["Cl", "24e", 0.2316, 0, 0]], "relaxed_in": "r²SCAN+rVV10", "starting_structure": "a calculated one from the Materials Cloud three-dimensional crystals database, as copied in the data set Massive Atomic Diversity"}, "ground_state": {"method": "r²SCAN+rVV10", "program": "dft", "energy_above_hull_meV_per_atom": 0, "magnetic_order": "antiferromagnetic"}, "notes_on_the_results": {"notes": ["The Born charges, as means over directions and each element's atoms, are 1.32 for Cs, 3.01 for Ru and −0.94 for Cl. A line's dipole needn't follow from the mean Born charges, since their principal values run from −1.72 to −0.55 for Cl. A flat surface's strongest phonon polariton, at which the permittivity is −1, lies at 336 cm⁻¹.", "The remaining notes are on the crystal's structure and ground state.", "A distortion to a lower symmetry strains the crystal by up to 1.3% and shifts atoms by up to 0.02 Å, which is averaged out in the structure that is given.", "The ground state leaves out spin–orbit coupling, which is strong on Ru, and can change or remove the moments, and with them the order and any gap."]}, "run_times": {"this_property": ["r²SCAN+rVV10 finite-difference Γ-point phonons with their ground state (18 atoms, 81 k-points, spin-polarised): 14 min on 16 vCPUs (Intel Xeon).", "r²SCAN+rVV10 single point with Berry-phase polarisation, 17 runs (18 atoms, 6×6×6 k-mesh, spin-polarised): 18 s to 7.0 min each on 16 vCPUs, summing to 50 min.", "HSE06 single point (18 atoms, 18 k-points, spin-polarised): 57 s on 16 vCPUs (Intel Xeon).", "HSE06 DFPT permittivity and Born charges with their ground state (18 atoms, 18 k-points, further k-points of its own for the field's response, spin-polarised): 12 min on 32 vCPUs (Intel Xeon).", "Together these used 24 vCPU-hours."]}}